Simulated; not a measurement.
{"formula": "YOF", "space_group": "R-3m", "property": "a dopant's or impurity's charge states, levels and formation energy", "of": {"defect": "B on Y's site"}, "series": ["Guests on Y's site in YOF (R-3m)", "B on Y's site in different crystals"], "results": {"r²SCAN": {"method": {"name": "r²SCAN supercell at one k-point, searched from several starting structures in PBEsol, corrected for its size, and set against HSE06's band edges", "program": "VASP 6.6.1 for the supercells and the alignment of the band edges, and our DFT code for the host's permittivities, gap in HSE06 and competing phases, with our own scripts for the search, the relaxations and the size correction", "known_error": "As it's run here, against 16 measured levels of s and p elements on a site (12 in Si or Ge), this method was 0.09 eV off on average, or 7% of the gap (34% at worst), where guessing mid-gap is 31% off. That passed our mark. It gave no value for 2 more. The tests of the method as it's run here weren't blind: the calculation, and our rules for which values count, were refined after results on those cases had been seen, though nothing was fitted to them. Formation energies were checked only for 8 interstitial 3d metals in Si, and were 0.43 eV (16%) from measured ones on average, and mostly too low.", "formation_energies": "They are VASP's, and aren't shifted to our DFT code's, since no repeat in that code gave one. Only one of the host's elements is set by our DFT code's formation energy of the host. VASP's PAW files here are lighter, and on 247 binary compounds such files' formation energies differed from our DFT code's by 2% on average, but by up to 0.6 eV an ion in oxides."}, "values": {"stable_charges": null, "transition_levels": null, "formation_energy_with_fermi_level_at_valence_band_top_eV": null, "formation_energy_with_fermi_level_in_mid_gap_eV": null}}, "HSE06": {"method": {"name": "HSE06 supercell at one k-point, with the atoms relaxed from where r²SCAN left them after a search in PBEsol, and also from where the other hybrid did, and corrected for its size", "program": "Our DFT code, after the semilocal runs in VASP 6.6.1, with our own scripts for the search, the relaxations and the size correction", "known_error": "As it's run here, against 18 measured levels of s and p elements on a site (13 in Si or Ge), this method was 0.08 eV off on average, or 9% of the gap (36% at worst), and mostly too high, where guessing mid-gap is 32% off. That passed our mark. The tests of the method as it's run here weren't blind: the calculation, and our rules for which values count, were refined after results on those cases had been seen, though nothing was fitted to them."}, "values": {"stable_charges": null, "transition_levels": null}}, "DD-RSH-CAM": {"method": {"name": "DD-RSH-CAM supercell at one k-point, with the atoms relaxed from where r²SCAN left them after a search in PBEsol, and also from where the other hybrid did, and corrected for its size", "program": "Our DFT code, after the semilocal runs in VASP 6.6.1, with our own scripts for the search, the relaxations and the size correction", "known_error": "As it's run here, against 16 measured levels of s and p elements on a site (13 in Si or Ge), this method was 0.10 eV off on average, or 10% of the gap (42% at worst), and mostly too high, where guessing mid-gap is 31% off. That passed our mark. It gave no value for 2 more. The tests of the method as it's run here weren't blind: the calculation, and our rules for which values count, were refined after results on those cases had been seen, though nothing was fitted to them."}, "values": {"stable_charges": null, "transition_levels": null}}}, "agreement": "No functional gave this defect settled charges or levels, so there are none to compare. At a charge of +4 their spins differ, with a net moment of 0 μB in r²SCAN, 2 μB in HSE06 and 2 μB in DD-RSH-CAM.", "explaining_quantities": {"about": "These are for the first supercell, and the charges that came out stable, except those whose energy is only an estimate. Each functional relaxes from the last one's structure, and stops once it's predicted to gain under 8 meV more (16 in r²SCAN, after its first step), so distances may be a few hundredths of an Å off its own minimum, or still the last one's. One k-point can split bonds that should be equal, by as much as 6% for a soft centre in a narrow gap, and so a splitting of that size doesn't show a real distortion. A guest's move off its site may be false too. Orbitals are Kohn–Sham ones at the supercell's one k-point, which misses the band edges, and count from that functional's own valence-band top with no correction for the cell's charge, so they aren't transition levels. The nearest atoms needn't all be bonded.", "host_band_edges_on_r²SCAN's_structure_with_the_mean_potentials_aligned": {"r²SCAN": {"valence_band_top_eV": 0.0, "conduction_band_bottom_eV": 5.5}, "HSE06": {"valence_band_top_eV": -0.74, "conduction_band_bottom_eV": 5.89}}, "r²SCAN": {"moments_and_shares": "within VASP's atomic spheres", "nearest_atoms_of_the_replaced_atom_Å": {"O": [2.26, 2.26, 2.26, 2.27], "F": [2.42, 2.43, 2.43, 2.43]}, "by_charge": {"+3": {"is_settled": false, "nearest_atoms_Å": {"O": [1.43, 1.47, 1.49, 1.58, 2.49], "Y": [2.82, 2.88, 3.35]}, "guest_off_its_site_Å": 1.04, "largest_move_of_a_host_atom_Å": 2.93, "the_cell's_moment_μB": 1, "moment_on_the_guest_μB": -0.01, "highest_filled_orbital": {"eV": 0.14, "percent_on_the_guest": 1}, "lowest_empty_orbital": {"eV": 1.63, "percent_on_the_guest": 0}}, "+2": {"is_settled": false, "nearest_atoms_Å": {"O": [1.46, 1.49, 1.53, 1.54, 2.49], "Y": [2.85, 2.87, 3.31]}, "guest_off_its_site_Å": 0.97, "largest_move_of_a_host_atom_Å": 2.68, "the_cell's_moment_μB": 0, "highest_filled_orbital": {"eV": 1.06, "percent_on_the_guest": 0}, "lowest_empty_orbital": {"eV": 5.39, "percent_on_the_guest": 1}}, "0": {"is_settled": false, "nearest_atoms_Å": {"O": [1.51, 1.52, 1.54, 1.62], "Y": [2.9, 2.91, 2.92], "F": [3.32]}, "guest_off_its_site_Å": 0.97, "largest_move_of_a_host_atom_Å": 0.72, "the_cell's_moment_μB": 0, "highest_filled_orbital": {"eV": 0.54, "percent_on_the_guest": 0}, "lowest_empty_orbital": {"eV": 5.57, "percent_on_the_guest": 0}}, "-1": {"is_settled": false, "nearest_atoms_Å": {"O": [1.38, 1.38, 1.42, 3.12], "Y": [2.77, 2.78], "F": [2.99, 3.24]}, "guest_off_its_site_Å": 1.2, "largest_move_of_a_host_atom_Å": 0.65, "the_cell's_moment_μB": 1, "moment_on_the_guest_μB": 0.01, "highest_filled_orbital": {"eV": 4.26, "percent_on_the_guest": 1}, "lowest_empty_orbital": {"eV": 5.37, "percent_on_the_guest": 1}}, "-2": {"is_settled": false, "nearest_atoms_Å": {"O": [1.33, 2.55, 2.57, 2.61], "F": [2.99, 3.02, 3.07], "Y": [3.13]}, "guest_off_its_site_Å": 0.65, "largest_move_of_a_host_atom_Å": 0.46, "the_cell's_moment_μB": 0, "highest_filled_orbital": {"eV": 2.89, "percent_on_the_guest": 61}, "lowest_empty_orbital": {"eV": 5.71, "percent_on_the_guest": 1}}}}, "HSE06": {"moments_and_shares": "Hirshfeld's and Voronoi's, in our DFT code", "nearest_atoms_of_the_replaced_atom_Å": {"O": [2.26, 2.26, 2.26, 2.26], "F": [2.43, 2.43, 2.43, 2.43]}, "by_charge": {"+4": {"is_settled": false, "nearest_atoms_Å": {"O": [1.35, 1.38, 1.42, 2.25, 2.79], "Y": [2.69, 2.78], "F": [3.11]}, "guest_off_its_site_Å": 1.32, "largest_move_of_a_host_atom_Å": 3.25, "the_cell's_moment_μB": 2, "moment_on_the_guest_μB": 0.01, "highest_filled_orbital": {"eV": -0.04, "percent_on_the_guest": 0}, "lowest_empty_orbital": {"eV": 2.98, "percent_on_the_guest": 2}}, "+3": {"is_settled": false, "nearest_atoms_Å": {"O": [1.42, 1.46, 1.48, 1.6, 2.46], "Y": [2.78, 2.84, 3.34]}, "guest_off_its_site_Å": 1.08, "largest_move_of_a_host_atom_Å": 2.94, "the_cell's_moment_μB": 1, "moment_on_the_guest_μB": 0.01, "highest_filled_orbital": {"eV": 0.15, "percent_on_the_guest": 2}, "lowest_empty_orbital": {"eV": 3.31, "percent_on_the_guest": 1}}, "+2": {"is_settled": false, "nearest_atoms_Å": {"O": [1.45, 1.49, 1.52, 1.52, 2.48], "Y": [2.84, 2.86, 3.29]}, "guest_off_its_site_Å": 0.98, "largest_move_of_a_host_atom_Å": 2.68, "the_cell's_moment_μB": 0, "highest_filled_orbital": {"eV": 1.06, "percent_on_the_guest": 1}, "lowest_empty_orbital": {"eV": 6.7, "percent_on_the_guest": 1}}, "0": {"is_settled": false, "nearest_atoms_Å": {"O": [1.51, 1.51, 1.53, 1.6], "Y": [2.88, 2.89, 2.9], "F": [3.34]}, "guest_off_its_site_Å": 1.0, "largest_move_of_a_host_atom_Å": 0.73, "the_cell's_moment_μB": 0, "highest_filled_orbital": {"eV": 0.62, "percent_on_the_guest": 1}, "lowest_empty_orbital": {"eV": 6.75, "percent_on_the_guest": 0}}, "-1": {"is_settled": false, "nearest_atoms_Å": {"O": [1.38, 1.38, 1.41, 3.15], "Y": [2.75, 2.77], "F": [3.0, 3.21]}, "guest_off_its_site_Å": 1.21, "largest_move_of_a_host_atom_Å": 0.65, "the_cell's_moment_μB": 1, "moment_on_the_guest_μB": 0.01, "highest_filled_orbital": {"eV": 4.88, "percent_on_the_guest": 1}, "lowest_empty_orbital": {"eV": 6.56, "percent_on_the_guest": 1}}}}, "DD-RSH-CAM": {"moments_and_shares": "Hirshfeld's and Voronoi's, in our DFT code", "nearest_atoms_of_the_replaced_atom_Å": {"O": [2.26, 2.26, 2.26, 2.26], "F": [2.43, 2.43, 2.43, 2.43]}, "by_charge": {"+4": {"is_settled": false, "nearest_atoms_Å": {"O": [1.34, 1.37, 1.41, 2.26, 2.8], "Y": [2.68, 2.78], "F": [3.08]}, "guest_off_its_site_Å": 1.35, "largest_move_of_a_host_atom_Å": 3.28, "the_cell's_moment_μB": 2, "moment_on_the_guest_μB": 0.01, "highest_filled_orbital": {"eV": -0.05, "percent_on_the_guest": 0}, "lowest_empty_orbital": {"eV": 5.57, "percent_on_the_guest": 2}}, "+3": {"is_settled": false, "nearest_atoms_Å": {"O": [1.41, 1.45, 1.46, 1.61, 2.47], "Y": [2.77, 2.83, 3.33]}, "guest_off_its_site_Å": 1.11, "largest_move_of_a_host_atom_Å": 2.93, "the_cell's_moment_μB": 1, "moment_on_the_guest_μB": 0.01, "highest_filled_orbital": {"eV": 0.16, "percent_on_the_guest": 2}, "lowest_empty_orbital": {"eV": 6.11, "percent_on_the_guest": 1}}, "+1": {"is_settled": false, "nearest_atoms_Å": {"O": [1.43, 1.45, 1.5, 1.54], "Y": [2.8, 2.82, 3.12], "F": [3.24]}, "guest_off_its_site_Å": 1.11, "largest_move_of_a_host_atom_Å": 1.1, "the_cell's_moment_μB": 1, "moment_on_the_guest_μB": 0.02, "highest_filled_orbital": {"eV": 0.12, "percent_on_the_guest": 2}, "lowest_empty_orbital": {"eV": 5.72, "percent_on_the_guest": 2}}, "0": {"is_settled": false, "nearest_atoms_Å": {"O": [1.5, 1.5, 1.52, 1.59], "Y": [2.86, 2.87, 2.87], "F": [3.39]}, "guest_off_its_site_Å": 1.03, "largest_move_of_a_host_atom_Å": 0.74, "the_cell's_moment_μB": 0, "highest_filled_orbital": {"eV": 0.7, "percent_on_the_guest": 1}, "lowest_empty_orbital": {"eV": 8.68, "percent_on_the_guest": 0}}, "-1": {"is_settled": false, "nearest_atoms_Å": {"O": [1.36, 1.37, 1.39, 3.22], "Y": [2.73, 2.75], "F": [3.03, 3.17]}, "guest_off_its_site_Å": 1.25, "largest_move_of_a_host_atom_Å": 0.67, "the_cell's_moment_μB": 1, "moment_on_the_guest_μB": 0.01, "highest_filled_orbital": {"eV": 5.54, "percent_on_the_guest": 1}, "lowest_empty_orbital": {"eV": 8.45, "percent_on_the_guest": 1}}, "-2": {"is_settled": false, "nearest_atoms_Å": {"O": [1.31, 2.6, 2.62, 2.65], "F": [3.05, 3.09, 3.13], "Y": [3.13]}, "guest_off_its_site_Å": 0.67, "largest_move_of_a_host_atom_Å": 0.51, "the_cell's_moment_μB": 0, "highest_filled_orbital": {"eV": 3.31, "percent_on_the_guest": 68}, "lowest_empty_orbital": {"eV": 8.72, "percent_on_the_guest": 3}}}}}, "structure": {"host": {"relaxed_in": "r²SCAN", "relaxed_by": "our DFT code", "cell": {"a": 3.796, "c": 18.899}, "sites": [["Y", "6c", 0, 0, 0.2415], ["O", "6c", 0, 0, 0.1213], ["F", "6c", 0, 0, 0.3695]], "starting_structure": "a measured one from the Crystallography Open Database"}, "defect_in_r²SCAN": {"supercell_vectors_Å": [[7.592, -6.575, 0.0], [-7.592, -2.192, 6.3], [-1.898, -7.671, -6.3]], "the_16_nearest_atoms_from_the_guest_by_charge_Å": {"+3, not settled": [["O", -0.17, -1.39, 0.27], ["O", -1.09, 0.94, 0.28], ["O", 0.5, 0.19, -1.39], ["O", 1.18, 0.44, 0.94], ["O", 2.24, 1.03, 0.34], ["Y", -1.44, 1.24, -2.08], ["Y", 0.44, -2.09, -1.93], ["Y", -3.24, 0.08, 0.82], ["F", 0.61, 2.6, 2.07], ["Y", 2.46, 1.06, -2.12], ["F", -1.37, -0.97, -2.99], ["F", 0.43, 0.06, 3.46], ["O", -3.23, 0.16, -1.39], ["Y", -1.21, 3.31, 0.86], ["F", 2.68, -1.27, 2.08], ["Y", -1.45, -3.24, 0.84]], "+2, not settled": [["O", -0.38, -1.39, 0.21], ["O", 1.26, 0.2, 0.78], ["O", -1.15, 0.98, 0.24], ["O", 0.39, 0.16, -1.48], ["O", 2.14, 1.25, 0.22], ["Y", -1.52, 1.22, -2.07], ["Y", 0.31, -2.09, -1.95], ["Y", 2.34, 1.06, -2.09], ["F", 0.45, 2.58, 2.07], ["Y", -3.3, 0.07, 0.79], ["F", 0.33, 0.05, 3.47], ["F", -1.52, -1.0, -3.01], ["O", -3.34, 0.15, -1.41], ["Y", -1.33, 3.29, 0.83], ["Y", -1.57, -3.23, 0.8], ["F", 2.7, -1.39, 2.2]], "0, not settled": [["O", 1.31, 0.71, 0.29], ["O", -0.03, -1.49, 0.27], ["O", -1.31, 0.76, 0.3], ["O", -0.01, 0.03, -1.62], ["Y", 0.0, -2.18, -1.92], ["Y", -1.9, 1.08, -1.92], ["Y", 1.91, 1.11, -1.91], ["F", 0.0, 2.5, 2.18], ["F", -2.16, -1.27, 2.19], ["F", 2.18, -1.27, 2.21], ["F", -0.01, 0.04, 3.57], ["F", 1.94, -1.17, -2.95], ["F", -2.01, -1.12, -2.96], ["Y", -3.68, -0.04, 0.99], ["Y", -1.8, 3.23, 0.96], ["Y", -1.92, -3.17, 0.95]], "-1, not settled": [["O", -1.25, 0.47, 0.37], ["O", 1.27, 0.37, 0.42], ["O", 0.0, -0.68, -1.25], ["Y", -1.91, 0.44, -1.95], ["Y", 2.02, 0.5, -1.84], ["F", 0.03, 1.96, 2.26], ["O", 0.03, -3.1, 0.38], ["F", 0.03, 1.45, -2.89], ["Y", 1.88, 2.58, 0.98], ["Y", -1.82, 2.66, 1.01], ["Y", 0.02, -2.94, -1.78], ["O", -1.92, 2.56, -1.31], ["F", -2.06, -1.83, 2.1], ["O", 1.83, 2.66, -1.3], ["F", 2.13, -1.79, 2.13], ["F", 0.0, -0.63, 3.56]], "-2, not settled": [["O", 0.01, -0.02, -1.33], ["O", -2.2, 1.29, -0.01], ["O", 2.22, 1.3, -0.01], ["O", -0.01, -2.61, -0.01], ["F", 2.11, -1.19, 1.76], ["F", -2.14, -1.18, 1.78], ["F", 0.01, 2.48, 1.81], ["Y", -1.97, 1.16, -2.14], ["Y", 0.0, -2.29, -2.14], ["Y", 1.99, 1.16, -2.14], ["F", -0.02, 0.04, 3.26], ["F", 0.01, 1.98, -3.13], ["F", -1.77, -0.99, -3.15], ["F", 1.77, -1.0, -3.16], ["Y", -3.78, 0.01, 0.65], ["Y", 1.93, -3.25, 0.66]]}}}, "notes": {"on all the methods": ["Charges from +4 to −2 were calculated, in a supercell of 66 atoms whose images lie 10.0 Å apart. There, at one mean-value k-point, away from Γ, VASP relaxed 38 defect structures with PBEsol, and then, with r²SCAN, the best at each charge that the defect held. A relaxation stops, often at its first step in the second functional, once it is predicted to gain under 4 meV more in the first or 8 meV in the second (16 after its first step), and that gain is counted. One that runs out of steps may have up to 50 meV left. The size correction (after Kumagai and Oba) uses a static permittivity of 11.8 to 12.6 by axis.", "An electron that might trap itself beside it wasn't sought.", "Only the nearest neighbours are listed, so longer bonds may be left out.", "Every value leaves out spin–orbit coupling, which in r²SCAN hardly changes the host's gap.", "The host was relaxed with its symmetry kept. On a coarser k-mesh that both codes took, VASP's gap with the supercell's PAW files differs from our DFT code's in HSE06 by −0.002 eV (+0.0%), and in DD-RSH-CAM by +0.013 eV (+0.2%).", "DD-RSH-CAM's share of exact exchange comes from the electronic permittivity in r²SCAN, and wasn't made self-consistent. Fitted to the screening in the random-phase approximation on r²SCAN's bands, its inverse range is 1.47 Å⁻¹.", "The search can miss a lower structure. In the quickest 59 settled defects of a random sample, twelve further random starting structures at each charge that they held lowered the least energy at some Fermi level by over 0.1 eV in 8, in r²SCAN's first supercell, and by up to 1.3 eV (26% of that gap). This record's search had no such random structures.", "To scale any error here, 0.1 eV is 1.5% of this crystal's gap in HSE06. The tests and other runs of ours that the methods' notes cite mostly used earlier builds of the programs."], "on r²SCAN": ["The band edges are HSE06's, by our DFT code, 6.6 eV apart, with the top placed by VASP. Aligned by the mean electrostatic potential, HSE06's valence-band top lies 0.74 eV below r²SCAN's, and its conduction-band bottom 0.39 eV above r²SCAN's, whose gap is 5.50 eV with the supercell's settings. Unless it is said below, a deep level stays put while those edges move, so its depth changes by that edge's shift.", "The defect's levels aren't settled, since the perfect crystal itself may gain by the distortion that the defect sets off.", "What follows is what came out all the same, and none of it is settled. As the Fermi level rises through the gap, the defect's charge goes from +3 to +2, then 0, then −1, then −2. (+3/+2) lies 1.49 eV above the valence-band top and 5.14 eV below the conduction-band bottom. (+2/0) lies 1.51 eV above the valence-band top and 5.13 eV below the conduction-band bottom. It takes more than one electron at once (negative U), and there the charge +1 lies 0.11 eV higher. (0/−1) lies 5.06 eV above the valence-band top and 1.57 eV below the conduction-band bottom. (−1/−2) lies 6.64 eV above the valence-band top and 0.00 eV below the conduction-band bottom.", "At a charge of 0, it has 4 O at 1.51 to 1.62 Å, where Y had 4 O at 2.26 Å and 4 F at 2.43 Å (of which 4 F are now 3.32 to 3.57 Å away), and lies 1.0 Å off the site, and 3 O atoms have moved 0.7 Å towards the defect's site. At a charge of −1, with one unpaired electron and 62% of the atoms' spin on three Y, it has 3 O at 1.38 to 1.42 Å, where Y had 4 O at 2.26 Å and 4 F at 2.43 Å (of which 1 O is now 3.12 Å away and 4 F are now 2.99 to 3.62 Å away), and lies 1.2 Å off the site. At a charge of +2, it has 4 O at 1.46 to 1.54 Å, where Y had 4 O at 2.26 Å and 4 F at 2.43 Å (of which 4 F are now 3.34 to 4.44 Å away), and lies 1.0 Å off the site, and one O atom has moved 2.7 Å towards the defect's site, and two O have formed a bond of 1.48 Å. At a charge of −2, it has 1 O at 1.33 Å, where Y had 4 O at 2.26 Å and 4 F at 2.43 Å (of which 3 O are now 2.55 to 2.61 Å away and 4 F are now 2.99 to 3.26 Å away), and lies 0.7 Å off the site. At a charge of +3, with one unpaired electron and 82% of the atoms' spin on two O, it has 4 O at 1.43 to 1.58 Å, where Y had 4 O at 2.26 Å and 4 F at 2.43 Å (of which 4 F are now 3.38 to 4.41 Å away), and lies 1.0 Å off the site, and one O atom has moved 2.9 Å towards the defect's site, and two O have formed a bond of 1.35 Å.", "Formation energy, not settled: 3.40 eV with the Fermi level in mid-gap (−1.13 eV at the valence-band top and 1.82 eV at the conduction-band bottom), under the conditions of growth that favour the defect most, with chemical potentials, counted from the elements at 0 K, of −0.12 eV for B and −3.06 eV for Y, in equilibrium with solid YBO₃ from the Materials Project and solid Y₃O₂F₅ (structure by analogy). Where the energy is below zero, the defect would form until it had moved the Fermi level.", "At a charge of +2 the defect can capture an electron from the conduction-band bottom, which frees 5.02 eV. Its luminescence isn't settled, since its levels aren't, so these numbers are only for information. The atoms then rearrange, by 18.4 amu^½ Å in mass-weighted distance, and give 4.58 eV to phonons, so the emission peaks at 0.43 eV. Of that relaxation, 0.36 eV is the correction for the cell's size, mostly for the ions' polarisation beyond it. The motion and its forces are only those within the cell. An atom moves by 1.5 Å or more, even to the nearest copy of the final structure. By the forces that set off that motion, the phonons' mean energy is 20 meV, and so the Huang–Rhys factor is 226. That makes the band 0.72 eV wide at half its height in the cold, and 1.18 eV at 300 K. The two states' parabolas cross 0.01 eV up, which is the classical barrier to capture without light. Any error in HSE06's gap passes into these energies. This capture is at the level (+2/+1), 1.62 eV above the valence-band top and 5.02 eV below the conduction-band bottom. That isn't among the levels above, since the state at a charge of +1 misses being stable by 0.11 eV where it comes nearest. In that state, with one unpaired electron and 83% of the atoms' spin on two O, it has 4 O at 1.47 to 1.58 Å, where Y had 4 O at 2.26 Å and 4 F at 2.43 Å (of which 4 F are now 3.25 to 3.58 Å away), and lies 1.0 Å off the site, and 2 O atoms have moved 0.8 to 0.9 Å towards the defect's site.", "That near the conduction-band bottom, and at so high a charge, (−1/−2) may not lie in the gap at all, given the error of the correction for the cell's size.", "The chemical potentials rest on energies at 0 K in r²SCAN, by our DFT code, of the elements, the host and any competing phases, each relaxed within its symmetry and searched for lower magnetic states in small cells. Those phases were picked from lists of known and predicted crystals by earlier calculations and learned potentials' estimates, so one may have been missed. Unmeasured cells that seem to be only the host with a little of the guest weren't counted.", "The formation energy depends only on the difference between the two chemical potentials, and other pairs may give the same.", "The potentials depend on a compound of which our lists have no measured structure. If it isn't really so stable, the defect would usually cost less.", "This B has no valence electron left to give once the defect's charge is 0, so at +2 the further holes are on the host's atoms."], "on HSE06": ["The defect's levels aren't settled, since the perfect crystal itself may gain by the distortion that the defect sets off. What follows is what came out all the same, and none of it is settled.", "Our DFT code then relaxed the perfect cell and nine of the defect's structures in HSE06, on the same lattice. The perfect cell's atoms moved by up to 0.01 Å, which gained 0.02 eV, and the defect's structures were given the same moves beforehand. The valence-band top and the gap of 6.64 eV are HSE06's by our DFT code for the crystal's own cell, whose atoms were relaxed likewise, but on a k-mesh and with its symmetry kept. That hardly changed the gap.", "At each structure's end our DFT code searched for a lower electronic state, with the net spin free. The atoms were held in that search, so it can miss a state that is lower only once they have moved. For the states that count it found none more than 0.03 eV lower.", "At a charge of +4 the defect was also relaxed from the structure and spin that it has in DD-RSH-CAM, which gave the state that counts, whose gain on relaxing is from there. At a charge of +1 the defect was also relaxed from the structure and spin that it has in DD-RSH-CAM, which gave the state that counts, whose gain on relaxing is from there.", "As the Fermi level rises through the gap, the defect's charge goes from +4 to +3, then +2, then 0, then −1. (+4/+3) lies 0.63 eV above the valence-band top and 6.01 eV below the conduction-band bottom. (+3/+2) lies 1.61 eV above the valence-band top and 5.03 eV below the conduction-band bottom. (+2/0) lies 1.70 eV above the valence-band top and 4.93 eV below the conduction-band bottom. It takes more than one electron at once (negative U), and there the charge +1 lies 0.23 eV higher. (0/−1) lies 5.11 eV above the valence-band top and 1.53 eV below the conduction-band bottom.", "Counting from the valence-band top, the study from r²SCAN's energies, in the same gap, has (+3/+2) at 1.49 eV; (+2/0) at 1.51 eV; (0/−1) at 5.06 eV; (−1/−2) at 6.64 eV.", "At a charge of 0, it has 4 O at 1.51 to 1.60 Å, where Y had 4 O at 2.26 Å and 4 F at 2.43 Å (of which 4 F are now 3.34 to 3.63 Å away), and lies 1.0 Å off the site, and 3 O atoms have moved 0.7 Å towards the defect's site. At a charge of −1, with one unpaired electron and 54% of the atoms' spin on three Y, it has 3 O at 1.38 to 1.41 Å, where Y had 4 O at 2.26 Å and 4 F at 2.43 Å (of which 1 O is now 3.15 Å away and 4 F are now 3.00 to 3.66 Å away), and lies 1.2 Å off the site. At a charge of +2, it has 4 O at 1.45 to 1.52 Å, where Y had 4 O at 2.26 Å and 4 F at 2.43 Å (of which 4 F are now 3.36 to 4.45 Å away), and lies 1.0 Å off the site, and one O atom has moved 2.7 Å towards the defect's site, and two O have formed a bond of 1.46 Å. At a charge of +3, with one unpaired electron and 88% of the atoms' spin on two O, it has 4 O at 1.42 to 1.60 Å, where Y had 4 O at 2.26 Å and 4 F at 2.43 Å (of which 4 F are now 3.43 to 4.42 Å away), and lies 1.1 Å off the site, and one O atom has moved 2.9 Å towards the defect's site, and two O have formed a bond of 1.31 Å. At a charge of +4, with two unpaired electrons and 91% of the atoms' spin on two O, it has 4 O at 1.35 to 2.25 Å, where Y had 4 O at 2.26 Å and 4 F at 2.43 Å (of which 4 F are now 3.63 to 4.37 Å away), and lies 1.3 Å off the site, and one O atom has moved 3.3 Å towards the defect's site, and two O have formed a bond of 1.18 Å.", "At a charge of −2 it can rearrange, but the best such structure that was found misses being stable by 0.13 eV where it comes nearest: it has 1 O at 1.32 Å, where Y had 4 O at 2.26 Å and 4 F at 2.43 Å (of which 3 O are now 2.56 to 2.61 Å away and 4 F are now 3.00 to 3.30 Å away), and lies 0.7 Å off the site.", "The defect's own relaxation in HSE06 gained 0.05 eV at +4, 0.08 eV at +3, 0.03 eV at +2, 0.04 eV at +1, 0.02 eV at 0, 0.02 eV at −1 and 0.01 eV at −2.", "At a charge of +2 the defect can capture an electron from the conduction-band bottom, which frees 4.71 eV. Its luminescence isn't settled, since with the atoms held the charge of +1 didn't stay on the defect, so these numbers are only for information. The atoms then rearrange, by 18.3 amu^½ Å in mass-weighted distance, and give 4.55 eV to phonons, so the emission peaks at 0.16 eV. Of that relaxation, 0.33 eV is the correction for the cell's size, mostly for the ions' polarisation beyond it. The motion and its forces are only those within the cell. An atom moves by 1.5 Å or more, even to the nearest copy of the final structure. By the forces that set off that motion, the phonons' mean energy is 18 meV, and so the Huang–Rhys factor is 252. That makes the band 0.67 eV wide at half its height in the cold, and 1.16 eV at 300 K. The two states' parabolas cross 0.00 eV up, which is the classical barrier to capture without light. Any error in HSE06's gap passes into these energies. This capture is at the level (+2/+1), 1.93 eV above the valence-band top and 4.71 eV below the conduction-band bottom. That isn't among the levels above, since the state at a charge of +1 misses being stable by 0.23 eV where it comes nearest. In that state, with one unpaired electron and 79% of the atoms' spin on one O, it has 4 O at 1.45 to 1.55 Å, where Y had 4 O at 2.26 Å and 4 F at 2.43 Å (of which 4 F are now 3.22 to 3.65 Å away), and lies 1.1 Å off the site, and one O atom has moved 1.1 Å towards the defect's site.", "This B has no valence electron left to give once the defect's charge is 0, so at +2 the further holes are on the host's atoms."], "on DD-RSH-CAM": ["The defect's levels aren't settled, since the perfect crystal itself may gain by the distortion that the defect sets off. What follows is what came out all the same, and none of it is settled.", "Our DFT code then relaxed the perfect cell and nine of the defect's structures in DD-RSH-CAM, on the same lattice. The perfect cell's atoms moved by up to 0.01 Å, which gained 0.02 eV, and the defect's structures were given the same moves beforehand. The valence-band top and the gap of 8.52 eV are DD-RSH-CAM's by our DFT code for the crystal's own cell, whose atoms were relaxed likewise, but on a k-mesh and with its symmetry kept. That hardly changed the gap. DD-RSH-CAM's share of exact exchange falls from 100% at short range to 31% at long range, which is the inverse of the crystal's electronic permittivity, and is half way between at 0.3 Å.", "At each structure's end our DFT code searched for a lower electronic state, with the net spin free. The atoms were held in that search, so it can miss a state that is lower only once they have moved. At a charge of +4 the state that counts is that search's, with two unpaired electrons, and lies 1.34 eV below the state with no net spin from which the search began, which is part of its gain on relaxing.", "At a charge of +4 the defect was also relaxed from the structure and spin that it has in HSE06, which gave no clearly lower state that it holds tightly. At a charge of +1 the defect was also relaxed from the structure and spin that it has in HSE06, which gave no clearly lower state that it holds tightly.", "As the Fermi level rises through the gap, the defect's charge goes from +4 to +3, then +1, then 0, then −1, then −2. (+4/+3) lies 2.06 eV above the valence-band top and 6.47 eV below the conduction-band bottom. (+3/+1) lies 2.97 eV above the valence-band top and 5.55 eV below the conduction-band bottom. It takes more than one electron at once, but there the charge +2 lies 0.03 eV higher, so near that a negative U isn't shown. (+1/0) lies 3.08 eV above the valence-band top and 5.45 eV below the conduction-band bottom. (0/−1) lies 6.19 eV above the valence-band top and 2.33 eV below the conduction-band bottom. (−1/−2) lies 8.04 eV above the valence-band top and 0.48 eV below the conduction-band bottom.", "Counting from the valence-band top, the study from r²SCAN's energies, in HSE06's gap of 6.6 eV, has (+3/+2) at 1.49 eV; (+2/0) at 1.51 eV; (0/−1) at 5.06 eV; (−1/−2) at 6.64 eV. That puts (+3/+2) 5.14 eV, (+2/0) 5.13 eV, (0/−1) 1.57 eV and (−1/−2) 0.00 eV below HSE06's conduction-band bottom.", "At a charge of 0, it has 4 O at 1.50 to 1.59 Å, where Y had 4 O at 2.26 Å and 4 F at 2.43 Å (of which 4 F are now 3.39 to 3.73 Å away), and lies 1.0 Å off the site, and 3 O atoms have moved 0.7 Å towards the defect's site. At a charge of +1, with one unpaired electron and 86% of the atoms' spin on one O, it has 4 O at 1.43 to 1.54 Å, where Y had 4 O at 2.26 Å and 4 F at 2.43 Å (of which 4 F are now 3.24 to 3.73 Å away), and lies 1.1 Å off the site, and one O atom has moved 1.1 Å towards the defect's site. At a charge of −1, with one unpaired electron and 53% of the atoms' spin on three Y, it has 3 O at 1.36 to 1.39 Å, where Y had 4 O at 2.26 Å and 4 F at 2.43 Å (of which 1 O is now 3.22 Å away and 4 F are now 3.03 to 3.76 Å away), and lies 1.3 Å off the site. At a charge of −2, it has 1 O at 1.31 Å, where Y had 4 O at 2.26 Å and 4 F at 2.43 Å (of which 3 O are now 2.60 to 2.65 Å away and 4 F are now 3.05 to 3.37 Å away), and lies 0.7 Å off the site. At a charge of +3, with one unpaired electron and 93% of the atoms' spin on two O, it has 4 O at 1.41 to 1.61 Å, where Y had 4 O at 2.26 Å and 4 F at 2.43 Å (of which 4 F are now 3.48 to 4.42 Å away), and lies 1.1 Å off the site, and one O atom has moved 2.9 Å towards the defect's site, and two O have formed a bond of 1.28 Å.", "The defect's own relaxation in DD-RSH-CAM gained 2.48 eV at +4, 0.20 eV at +3, 0.11 eV at +2, 0.43 eV at +1, 0.10 eV at 0, 0.10 eV at −1 and 0.06 eV at −2.", "At a charge of +1 the defect can capture an electron from the conduction-band bottom, which frees 5.45 eV. Its luminescence isn't settled, since its levels aren't, so these numbers are only for information. The atoms then move, by 5.0 amu^½ Å in mass-weighted distance, and give 1.88 eV to phonons, so the emission peaks at 3.57 eV. Of that relaxation, 0.50 eV is the correction for the cell's size, mostly for the ions' polarisation beyond it. The motion and its forces are only those within the cell. By the forces that set off that motion, the phonons' mean energy is 76 meV, and so the Huang–Rhys factor is 25. That makes the band 0.89 eV wide at half its height in the cold, and 0.94 eV at 300 K. The two states' parabolas cross 1.7 eV up, which is the classical barrier to capture without light. Any error in DD-RSH-CAM's gap passes into these energies."]}, "run_times": ["HSE06 single point, with a search for lower states, in our DFT code, 2 runs (66 atoms): 251 to 445 s each on 8 vCPUs (AMD EPYC).", "HSE06 relaxation, with a search for lower states, in our DFT code, 10 runs (66 atoms): 174 to 1,567 s each on 8 vCPUs (AMD EPYC, Intel Xeon).", "HSE06 band edges of the host in our DFT code (6 atoms): 12 s on 16 vCPUs (AMD EPYC).", "HSE06 relaxation of the host's own cell in our DFT code (6 atoms): 43 s on 8 vCPUs (AMD EPYC).", "HSE06 band edges of the host in our DFT code (6 atoms): 22 s on 8 vCPUs (AMD EPYC).", "DD-RSH-CAM single point, with a search for lower states, in our DFT code, 2 runs (66 atoms): 335 to 415 s each on 8 vCPUs (AMD EPYC, Intel Xeon).", "DD-RSH-CAM relaxation, with a search for lower states, in our DFT code, 10 runs (66 atoms): 368 to 4,268 s each on 8 vCPUs (AMD EPYC, Intel Xeon).", "DD-RSH-CAM band edges of the host in our DFT code (6 atoms): 27 s on 16 vCPUs (AMD EPYC).", "DD-RSH-CAM relaxation of the host's own cell in our DFT code (6 atoms): 59 s on 8 vCPUs (AMD EPYC).", "DD-RSH-CAM band edges of the host in our DFT code (6 atoms): 104 s on 8 vCPUs (Intel Xeon)."]}